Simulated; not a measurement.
{"formula": "YIrIn2", "space_group": "Cmcm", "property": "Bader charges", "method": {"name": "r²SCAN, with Bader's analysis of the density", "program": "our DFT code", "known_error": "In our tests on over 100 crystals, our DFT code's and VASP's mean charges of an element differed by 0.01 e in the median, and by about 0.3 e at most, in perchlorates, where our DFT code's match a calculation with all the electrons."}, "notes": ["A Bader charge is not an oxidation state: in a salt it's usually smaller, and in an alloy it also counts how the atoms share the space.", "Our own script averages the atoms' charges, and gives any maximum of the density on a bond between two like atoms of a non-metal or metalloid to those atoms.", "Electrons between the atoms, as in an electride, count as an atom's unless the density has a maximum there.", "The values leave out spin–orbit coupling."], "values": {"mean_charges_e": {"Y": 1.71, "Ir": -1.78, "In": 0.04}, "mean_basin_volumes_Å3": {"Y": 16.4, "Ir": 26.6, "In": 22.2}}, "structure": {"cell": {"a": 4.304, "b": 10.226, "c": 7.94}, "sites": [["Y", "4c", 0, 0.0708, 0.25], ["Ir", "4c", 0, 0.7797, 0.25], ["In", "8f", 0, 0.3566, 0.0505]], "relaxed_in": "r²SCAN", "starting_structure": "a calculated one from the Alexandria database"}, "ground_state": {"method": "r²SCAN", "program": "our DFT code", "energy_above_hull_meV_per_atom": 0, "magnetic_order": "none"}, "run_times": {"this_property": ["Our DFT code, r²SCAN single point with Bader charges (8 atoms, 540 k-points): 34 s on 4 vCPUs (AMD EPYC)."]}}